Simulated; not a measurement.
{"formula": "Cu7Zn", "space_group": "Fm-3m", "property": "orbital make-up of the electronic states", "method": {"name": "r²SCAN, with Löwdin's projections of the states", "program": "our DFT code", "known_error": "In our tests on 61 crystals, our DFT code and VASP agreed within 0.05 eV on a centre and 1 point on a share nine times in ten, but another choice of orbitals often changes a share by 10 to 60% of itself, and typically moves a centre by 0.1 eV, or by 0.3 for an early metal's d and 0.7 for a metal's p."}, "notes": ["Our DFT code projects the states on free atoms' orbitals, made orthogonal by Löwdin's method, and our own script averages over energy, so counts and shares are approximate.", "A shell's centre is the mean energy of the middle 80% of its filled states, over all its element's atoms, and its marks are the means around their 10% and 90% points. Its count includes its share of the bonds, so a formally empty shell has one too.", "In our tests against measurement (in arXiv:1505.05245 and arXiv:2007.11150), r²SCAN put the d states of Zn and Cd 1.6 to 3.2 eV too high.", "Energies are from the Fermi level, and states are counted down to −12 eV, or −17 for Zn 3d. A shell may have gaps between its marks, so its centre is a mean and needn't be a level. Weight in a distant band can pull a mark far out, and the centre too.", "Densities of states are of both spins, and are converged to about 5%, except beside narrow peaks and in dips. Those at the Fermi level are averaged over about 0.1 eV, so beside a steep edge they take in its tail."], "caution": "Some of these results are doubtful; see the notes after them.", "structure": {"cell": {"a": 7.201}, "sites": [["Cu", "4a", 0, 0, 0], ["Cu", "24d", 0, 0.25, 0.25], ["Zn", "4b", 0.5, 0.5, 0.5]], "relaxed_in": "r²SCAN", "starting_structure": "a calculated one from the Alexandria database"}, "values": {"filled_shells": {"Cu 3d": {"electrons_per_atom": 9.8, "centre_eV": -3.12, "lower_mark_eV": -4.6, "upper_mark_eV": -1.9}, "Zn 3d": {"electrons_per_atom": 10.0, "centre_eV": -7.76, "lower_mark_eV": -7.9, "upper_mark_eV": -7.1}}, "states_at_the_fermi_level_per_eV_per_atom": 0.3, "mean_states_per_eV_per_atom_in_ranges_from_the_fermi_level": {"−1.5 to 0 eV": 0.34, "−0.3 to 0 eV": 0.29, "0 to 0.3 eV": 0.3, "0 to 1.5 eV": 0.26}, "shares_at_the_fermi_level_percent": {"Cu 3d": 30, "the rest": 70}, "states_at_the_fermi_level_per_eV_per_atom_of_its_element": {"Cu 3d": 0.1, "Zn 3d": 0.007}}, "ground_state": {"method": "r²SCAN", "program": "our DFT code", "energy_above_hull_meV_per_atom": 1, "magnetic_order": "none"}, "notes_on_the_results": {"notes": ["Within 1.5 eV of the Fermi level the density of states, per eV and atom and averaged over about 0.1 eV, is highest (0.45) at the lower end of that range. Within 1.5 eV of the Fermi level it is lowest (0.22) at +0.55 eV.", "The rest of the states lies in shells that aren't named, such as most elements' outer s, or in no orbital, as between the atoms. At the Fermi level it is so large that the named shells are a poor description. Most metals' empty p shells aren't projected on, so their neighbours' counts and shares take in part of that weight."]}, "run_times": {"this_property": ["Our DFT code, r²SCAN single point with density of states (8 atoms, 9×9×9 k-mesh, 16×16×16 k-mesh for the density of states): 25 s on 4 vCPUs (AMD EPYC)."]}}